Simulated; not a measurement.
{"formula": "BaY6Si3B6O24F2", "space_group": "P3m1", "property": "electronic permittivity and Born charges", "method": {"name": "HSE06 perturbation theory, with the ions held, on the structure from r²SCAN", "program": "dft", "known_error": "In our tests of HSE06 on 19 crystals without moments, the electronic permittivity was typically 2% from the measured one, and at worst 35% too low."}, "notes": ["The indices and the reflectance, at normal incidence, hold well below the gap and above the vibrations, and the polarisability is by Clausius and Mossotti's relation. A single permittivity is a mean over directions, and the single index and the reflectance follow from the mean electronic permittivity. The principal indices are listed lowest first, and the birefringence is their spread.", "Tensors have x along a and y in the plane of a and b, and a Born tensor is that of the atom at its site's listed position, with a row for each direction of the field. An element's sites are numbered in the structure's order.", "The structure's stability wasn't tested in HSE06.", "The remaining notes are on the crystal's structure and ground state.", "The gap in r²SCAN is typically 20 to 30% too narrow, by our tests."], "structure": {"cell": {"a": 10.644, "c": 4.687}, "sites": [["Ba", "1a", 0, 0, -0.0074], ["Y", "3d", 0.2151, 0.7849, 0.0511], ["Y", "3d", 0.7842, 0.2158, 0.0038], ["Si", "3d", 0.4927, 0.5073, 0.6022], ["B", "6e", 0.2505, 0.0002, 0.5223], ["O", "3d", 0.1105, 0.8895, 0.4007], ["O", "3d", 0.4262, 0.5738, 0.8221], ["O", "3d", 0.5694, 0.4306, 0.7713], ["O", "3d", 0.856, 0.144, 0.4076], ["O", "6e", 0.002, 0.263, 0.8243], ["O", "6e", 0.0261, 0.3922, 0.3806], ["F", "1b", "1/3", "2/3", 0.2585], ["F", "1c", "2/3", "1/3", 0.2064]], "relaxed_in": "r²SCAN", "starting_structure": "a calculated one from the Materials Project"}, "values": {"electronic_permittivity": 3.09, "refractive_index": 1.76, "principal_refractive_indices": [1.734, 1.768, 1.768], "birefringence": 0.034, "reflectance_below_the_gap": 0.075, "electronic_polarisability_Å3_per_formula_unit": 45.0, "electronic_permittivity_tensor": [[3.13, 0, 0], [0, 3.13, 0], [0, 0, 3.01]], "born_charges_e": [{"site": "Ba", "mean": 2.78, "tensor": [[2.94, 0, 0], [0, 2.94, 0], [0, 0, 2.47]]}, {"site": "Y1", "mean": 3.74, "tensor": [[3.82, 0.08, -0.12], [0.08, 3.91, 0.07], [-0.19, 0.11, 3.48]]}, {"site": "Y2", "mean": 3.72, "tensor": [[3.9, -0.03, 0.16], [-0.03, 3.86, -0.09], [0.2, -0.12, 3.41]]}, {"site": "Si", "mean": 3.31, "tensor": [[3.11, 0.34, 0.05], [0.34, 3.5, -0.03], [0.04, -0.02, 3.33]]}, {"site": "B", "mean": 2.43, "tensor": [[2.29, 0.01, 0.1], [0.11, 2.49, 0.07], [0.13, -0.02, 2.5]]}, {"site": "O1", "mean": -1.92, "tensor": [[-1.76, -0.49, -0.04], [-0.49, -2.33, 0.03], [-0.03, 0.02, -1.67]]}, {"site": "O2", "mean": -1.98, "tensor": [[-1.91, -0.27, 0.56], [-0.27, -2.22, -0.32], [0.49, -0.28, -1.8]]}, {"site": "O3", "mean": -1.98, "tensor": [[-2.05, -0.22, -0.55], [-0.22, -2.29, 0.32], [-0.46, 0.27, -1.6]]}, {"site": "O4", "mean": -1.91, "tensor": [[-1.63, -0.54, -0.25], [-0.54, -2.25, 0.14], [-0.25, 0.15, -1.84]]}, {"site": "O5", "mean": -2.02, "tensor": [[-2.02, -0.19, 0.05], [-0.21, -1.74, -0.07], [0.02, -0.15, -2.3]]}, {"site": "O6", "mean": -1.92, "tensor": [[-1.67, 0.4, 0.27], [0.42, -2.15, -0.01], [0.31, -0.06, -1.94]]}, {"site": "F1", "mean": -1.31, "tensor": [[-1.47, 0, 0], [0, -1.47, 0], [0, 0, -0.99]]}, {"site": "F2", "mean": -1.33, "tensor": [[-1.51, 0, 0], [0, -1.51, 0], [0, 0, -0.96]]}]}, "ground_state": {"method": "r²SCAN", "program": "dft", "energy_above_hull_meV_per_atom": 0, "magnetic_order": "none"}, "run_times": {"this_property": ["HSE06 single point (42 atoms, 9 k-points): 28 s on 16 vCPUs (AMD EPYC).", "HSE06 DFPT permittivity and Born charges with their ground state (42 atoms, 9 k-points, further k-points of its own for the field's response): 98 s on 16 vCPUs (AMD EPYC).", "Together these used 34 vCPU-minutes."]}}